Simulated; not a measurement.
{"material": "amorphous Sn₅₂Zn₂₈Ge₂₀ oxide", "family": "amorphous oxide semiconductors", "design": {"base": "Sn", "second": "Zn", "second_percent": 28, "third": "Ge", "third_percent": 20, "fourth": null, "fourth_percent": 0}, "nominal_atomic_percent": {"Ge": 7.35, "O": 63.24, "Sn": 19.12, "Zn": 10.29}, "method": "One cell of this glass, which learned potentials quenched from the melt and DFT then relaxed. One cell's values scatter about the glass's. Springs kept the hot anions from pairing. So fast a quench leaves more disorder than a real glass has, and the composition may really crystallise or unmix. VASP then calculated the cells in r²SCAN+rVV10 at one k-point, without spin. A cell counts as relaxed if no force is over 0.15 eV/Å. A learned potential proposes how the ions follow a strain or a field, and directions in which it slides are pinned. That can leave one cell's modulus a fifth too high. The moduli are Voigt's averages, an upper bound. Neighbours are counted within 1.32 times the cation's usual distance to its three nearest anions, and their means are over the cations. The mean bond length averages each kind of bond's median. The formation energy is from the elements' crystals and molecules, whose runs had their own cutoff and k-meshes, with no correction. The electrons' responses are plain r²SCAN's. ε∞ is from our DFT code, by perturbation theory on a 3×3×3 mesh, with the cells as VASP had relaxed them. The ions' part of κ is VASP's, with Born charges from a finite field at one k-point. The spectrum is VASP's, of independent electrons on a 3×3×3 mesh, with the empty bands raised by HSE06's shift. Tauc's line is fitted where α is 30,000 to 200,000 per cm, and no gap is given where it ends well below the cells' lowest transitions. The index is at 633 nm, from our DFT code's ε∞, with that spectrum's dispersion.", "check_against_measurements": {"summary": "Against measurements on dense films and bulk glasses of oxides and oxynitrides, this method's mean error, and its root-mean-square error in a change, were: density 1% low and 5% (45 cases); Young's modulus 18% low and 21% (29 cases); index 1% high and 3% (34 cases); dielectric constant κ 3% low and 37% (76 cases); Tauc gap 13% low and 23% (31 cases, and 1 with no value). Over amorphous materials of all sorts, they were 1% high and 2% for 50 bond lengths, and 1% high and 13% for 53 coordination numbers. No formation energy or thermal conductivity was compared. Those cases had ε∞ from VASP's finite field at one k-point, so the index and κ with our DFT code's ε∞ haven't been compared with measurements.", "properties": {"density": {"bar": "met", "least_change_taken_as_resolved": "12%"}, "Young's modulus": {"bar": "missed, with an error in a change of 21% (23% among films), against a bar of 11% and 64% for predicting no change", "least_change_taken_as_resolved": "26%"}, "refractive index": {"bar": "missed, with an error in a change of 4.1% among films, against a bar of 3.5% and 19% for predicting no change", "least_change_taken_as_resolved": "7%"}, "dielectric constant κ": {"bar": "missed, with an error in a change of 37% (45% among films), against a bar of 15% and 90% for predicting no change", "least_change_taken_as_resolved": "57%"}, "mean bond length": {"bar": "missed, with an error in a change of 2.7% among films, against a bar of 2% and 22% for predicting no change", "least_change_taken_as_resolved": "4%"}, "mean coordination number": {"bar": "missed, with an error in a change of 13% (15% among films), against a bar of 10% and 69% for predicting no change", "least_change_taken_as_resolved": "17%"}}}, "atoms_in_the_cell": {"Ge": 8, "O": 64, "Sn": 19, "Zn": 10}, "density_g_per_cm3": 5.799, "youngs_modulus_gpa": 86.817, "mean_coordination": 5.216, "mean_bond_length_angstrom": 2.009, "formation_energy_ev_per_atom": -1.701, "static_dielectric_constant": 13.412, "refractive_index": 2.008, "bulk_modulus_gpa": 64.912, "shear_modulus_gpa": 33.99, "electronic_dielectric_constant": 3.877, "hse06_gap_between_levels_at_gamma_ev": 2.639, "failures": [], "structure_from_the_learned_potential": {"cubic_cell_side_angstrom": 10.931, "positions_angstrom": {"Ge": [[9.71, 3.322, 3.272], [10.597, 3.113, 9.274], [9.474, 3.332, 6.458], [4.541, 5.138, 4.541], [2.765, 2.264, 10.466], [7.15, 1.811, 5.35], [3.445, 6.149, 1.441], [10.153, 6.049, 7.578]], "O": [[10.468, 2.477, 7.638], [2.907, 9.584, 3.395], [1.299, 3.374, 10.092], [3.028, 1.908, 6.38], [9.018, 5.003, 6.776], [4.383, 2.82, 10.747], [1.985, 6.825, 2.222], [8.875, 8.555, 5.353], [1.768, 7.212, 8.646], [9.332, 9.23, 10.73], [6.367, 9.016, 0.698], [1.099, 8.851, 10.715], [0.391, 5.92, 10.884], [0.257, 4.803, 8.355], [2.801, 4.385, 4.492], [4.269, 2.828, 3.004], [10.117, 0.357, 4.382], [5.061, 0.519, 2.992], [9.322, 6.825, 8.89], [3.302, 6.474, 10.582], [7.279, 9.194, 8.855], [5.258, 0.427, 8.325], [7.856, 7.096, 3.032], [3.917, 10.49, 5.736], [9.629, 1.876, 1.976], [3.365, 8.741, 0.971], [0.531, 8.648, 3.791], [5.542, 8.819, 3.52], [10.197, 1.556, 10.267], [7.197, 1.024, 1.561], [8.707, 0.317, 7.366], [8.933, 4.62, 2.389], [8.041, 2.418, 3.869], [2.524, 7.694, 5.796], [9.008, 3.775, 9.959], [2.836, 4.527, 1.372], [3.199, 4.497, 8.446], [0.047, 7.02, 6.423], [5.734, 8.137, 6.049], [7.65, 0.705, 9.97], [8.547, 9.528, 2.783], [10.332, 3.25, 4.936], [6.303, 6.209, 8.924], [2.604, 9.594, 8.165], [0.893, 10.213, 5.99], [5.213, 6.267, 1.422], [5.505, 2.205, 5.487], [10.89, 5.96, 3.864], [0.641, 10.554, 2.029], [4.652, 4.938, 6.262], [7.648, 6.45, 0.457], [0.394, 3.684, 2.498], [7.453, 0.111, 4.887], [4.804, 0.218, 0.421], [6.79, 3.513, 0.987], [6.071, 4.757, 3.8], [10.415, 9.312, 7.939], [2.151, 1.815, 1.137], [7.866, 2.701, 6.633], [4.835, 8.574, 9.467], [2.433, 1.096, 9.251], [3.926, 6.657, 3.909], [10.192, 7.627, 1.714], [2.113, 1.461, 3.908]], "Sn": [[1.139, 10.621, 4.001], [9.747, 7.559, 3.804], [4.092, 8.555, 4.913], [5.332, 2.015, 1.462], [1.249, 8.492, 7.123], [2.879, 8.464, 9.884], [4.036, 1.258, 4.589], [1.817, 5.37, 9.611], [7.031, 5.346, 2.158], [9.747, 10.227, 6.104], [5.959, 10.363, 9.864], [2.296, 3.203, 2.763], [8.23, 8.305, 1.242], [4.763, 9.751, 1.965], [8.463, 0.514, 3.099], [8.313, 2.22, 0.262], [3.449, 0.419, 7.639], [1.288, 8.668, 1.79], [8.969, 10.283, 9.076]], "Zn": [[10.543, 7.632, 10.262], [5.742, 7.154, 10.646], [3.068, 3.773, 6.621], [6.206, 7.95, 7.846], [8.066, 5.548, 9.663], [7.048, 8.85, 4.721], [1.77, 6.442, 4.4], [0.348, 1.107, 0.899], [4.915, 5.258, 8.147], [0.078, 5.593, 1.827]]}}, "structure_relaxed_by_dft": {"cubic_cell_side_angstrom": 10.893, "positions_angstrom": {"Ge": [[9.68, 3.316, 3.245], [10.569, 3.085, 9.229], [9.457, 3.309, 6.421], [4.537, 5.092, 4.523], [2.765, 2.264, 10.423], [7.106, 1.83, 5.335], [3.448, 6.155, 1.483], [10.116, 6.032, 7.529]], "O": [[10.471, 2.452, 7.586], [2.897, 9.557, 3.388], [1.278, 3.361, 10.084], [2.988, 1.902, 6.358], [8.995, 4.99, 6.698], [4.388, 2.826, 10.699], [1.946, 6.796, 2.228], [8.84, 8.532, 5.362], [1.76, 7.178, 8.616], [9.302, 9.222, 10.711], [6.349, 9.003, 0.703], [1.098, 8.832, 10.675], [0.363, 5.919, 10.833], [0.257, 4.786, 8.314], [2.771, 4.365, 4.494], [4.257, 2.841, 3.0], [10.074, 0.348, 4.374], [5.048, 0.528, 2.992], [9.274, 6.816, 8.833], [3.285, 6.452, 10.562], [7.278, 9.181, 8.818], [5.23, 0.445, 8.303], [7.825, 7.069, 3.043], [3.908, 10.443, 5.719], [9.598, 1.861, 1.957], [3.357, 8.681, 0.986], [0.522, 8.609, 3.81], [5.527, 8.784, 3.492], [10.158, 1.508, 10.204], [7.166, 1.009, 1.554], [8.693, 0.34, 7.342], [8.907, 4.607, 2.34], [8.003, 2.429, 3.85], [2.533, 7.636, 5.775], [8.987, 3.752, 9.918], [2.844, 4.524, 1.375], [3.18, 4.458, 8.438], [0.048, 7.013, 6.373], [5.714, 8.1, 6.025], [7.601, 0.734, 9.921], [8.502, 9.5, 2.789], [10.317, 3.196, 4.901], [6.296, 6.168, 8.888], [2.608, 9.554, 8.149], [0.918, 10.191, 5.982], [5.222, 6.245, 1.409], [5.459, 2.229, 5.475], [10.825, 5.896, 3.87], [0.625, 10.51, 2.021], [4.624, 4.942, 6.253], [7.641, 6.44, 0.454], [0.391, 3.668, 2.46], [7.397, 0.125, 4.874], [4.761, 0.227, 0.413], [6.771, 3.507, 0.981], [6.084, 4.719, 3.801], [10.404, 9.285, 7.939], [2.163, 1.798, 1.137], [7.84, 2.694, 6.629], [4.83, 8.54, 9.422], [2.409, 1.095, 9.212], [3.925, 6.606, 3.838], [10.158, 7.607, 1.729], [2.095, 1.456, 3.884]], "Sn": [[1.131, 10.584, 3.988], [9.708, 7.509, 3.829], [4.082, 8.51, 4.884], [5.313, 2.021, 1.46], [1.266, 8.461, 7.094], [2.877, 8.422, 9.859], [4.008, 1.256, 4.58], [1.805, 5.35, 9.596], [7.01, 5.335, 2.152], [9.732, 10.192, 6.101], [5.942, 10.331, 9.829], [2.281, 3.198, 2.751], [8.204, 8.284, 1.246], [4.739, 9.73, 1.956], [8.422, 0.519, 3.1], [8.283, 2.216, 0.262], [3.428, 0.415, 7.605], [1.244, 8.622, 1.787], [8.961, 10.293, 9.063]], "Zn": [[10.499, 7.634, 10.178], [5.737, 7.124, 10.598], [3.028, 3.768, 6.604], [6.206, 7.919, 7.819], [8.05, 5.521, 9.633], [7.024, 8.842, 4.707], [1.746, 6.385, 4.395], [0.358, 1.093, 0.876], [4.901, 5.204, 8.145], [0.047, 5.571, 1.807]]}}, "run_times": ["r²SCAN response to a field in our DFT code, 4 runs (98 to 101 atoms): 28 to 38 s each on one H100."]}